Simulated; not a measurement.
{"formula": "Pd9Au2Bi4", "space_group": "P-3m1", "property": "electric field gradients and quadrupole couplings", "method": {"name": "r²SCAN", "program": "our DFT code", "known_error": "These runs use's own PAW data, which differ from the ground state's."}, "notes": ["Spin–orbit coupling is left out, which can move the gradients at and beside Au and Bi. In our tests it moved some heavy elements' by next to nothing, and Bi's in Bi₂Se₃ by over half."], "caution": "Some of these results are doubtful; see the notes after them.", "structure": {"cell": {"a": 4.647, "c": 14.721}, "sites": [["Pd", "1a", 0, 0, 0], ["Pd", "2c", 0, 0, 0.1979], ["Pd", "2c", 0, 0, 0.4026], ["Pd", "2d", "1/3", "2/3", 0.074], ["Pd", "2d", "1/3", "2/3", 0.4612], ["Au", "2d", "1/3", "2/3", 0.2661], ["Bi", "2d", "1/3", "2/3", 0.6427], ["Bi", "2d", "1/3", "2/3", 0.8845]], "relaxed_in": "r²SCAN", "starting_structure": "a calculated one from the Alexandria database"}, "values": {"sites": {"Pd1": {"Vzz_1e21_V_per_m2": -0.7, "asymmetry": 0.0, "isotope": "105Pd", "quadrupole_coupling_size_MHz": 11.1, "highest_NQR_line_MHz": 3.34}, "Pd2": {"Vzz_1e21_V_per_m2": -2.75, "asymmetry": 0.0, "isotope": "105Pd", "quadrupole_coupling_size_MHz": 43.9, "highest_NQR_line_MHz": 13.2}, "Pd3": {"Vzz_1e21_V_per_m2": -1.64, "asymmetry": 0.0, "isotope": "105Pd", "quadrupole_coupling_size_MHz": 26.2, "highest_NQR_line_MHz": 7.85}, "Pd4": {"Vzz_1e21_V_per_m2": -0.73, "asymmetry": 0.0, "isotope": "105Pd", "quadrupole_coupling_size_MHz": 11.6, "highest_NQR_line_MHz": 3.49}, "Pd5": {"Vzz_1e21_V_per_m2": 3.48, "asymmetry": 0.0, "isotope": "105Pd", "quadrupole_coupling_size_MHz": 55.5, "highest_NQR_line_MHz": 16.6}, "Au": {"Vzz_1e21_V_per_m2": -7.81, "asymmetry": 0.0, "isotope": "197Au", "quadrupole_coupling_size_MHz": 103, "highest_NQR_line_MHz": 51.6}, "Bi1": {"Vzz_1e21_V_per_m2": 1.94, "asymmetry": 0.0, "Vzz_axis": "along c (towards a neighbouring Pd)", "isotope": "209Bi", "quadrupole_coupling_size_MHz": 19.8, "highest_NQR_line_MHz": 3.3}, "Bi2": {"Vzz_1e21_V_per_m2": 12.9, "asymmetry": 0.0, "Vzz_axis": "along c (towards a neighbouring Pd)", "isotope": "209Bi", "quadrupole_coupling_size_MHz": 132, "highest_NQR_line_MHz": 22.0}}}, "ground_state": {"method": "r²SCAN", "program": "our DFT code", "energy_above_hull_meV_per_atom": 58, "magnetic_order": "none"}, "notes_on_the_results": {"notes": ["The gradients are for atoms at rest. Vzz is the tensor's principal value of largest size. A coupling is the size of eQVzz/h, for the isotope's tabulated quadrupole moment Q (Stone, IAEA, INDC(NDS)-0833, 2021, and for Bi arXiv:2503.19488). A site's number counts its element's sites in the structure's order.", "At Bi1, a coarser mesh of k-points changes the gradient by 7%.", "By Löwdin's projections in our DFT code, Bi1's p orbital along the axis of Vzz holds 1.00 electrons, and the two across it 1.07 each on average; Bi2's p orbital along the axis of Vzz holds 1.01 electrons, and the two across it 1.07 each on average. These counts move charge from anions to cations, so they compare only between sites with like neighbours, and to about 0.03 electron. In our tests an imbalance of under 0.2 electron followed the gradient poorly.", "The gradient at Pd1, Pd2, Pd3, Pd4 and Pd5 is what is left of large parts that cancel. In our repeats of gradients over 0.3 × 10²¹ V/m² that passed our other checks, our DFT code's and VASP's sizes differed by over a quarter at 3 of 36 sites of Pd.", "The gradient at Au is less sure than the known error says. Those of linear gold(I) were 11 to 38% too small, and those of square-planar gold(III) up to 1.9 mm/s off, most of all where the measured one is near zero.", "At Pd1, Pd2, Pd3, Pd4, Pd5 and Au, a coarser mesh of k-points may change the gradient by up to a quarter, or by 0.04 × 10²¹ V/m² where it is small."]}, "run_times": {"this_property": ["Our DFT code, r²SCAN single point with electric field gradients (15 atoms, 960 k-points): 2.4 min on 4 vCPUs (Intel Xeon).", "Our DFT code, r²SCAN single point with electric field gradients on a coarser k-mesh as a check (15 atoms, 432 k-points): 34 s on 4 vCPUs (Intel Xeon).", "Our DFT code, r²SCAN single point (15 atoms, 432 k-points): 27 s on 16 vCPUs (Intel Xeon).", "Together these used 19 vCPU-minutes."]}}